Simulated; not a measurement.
{"molecule": "NbPhCl4", "what": "The cross section and rate for the ionisation of tetrachloro(phenyl)niobium by electrons, with its polarisability, in the gas", "formula": "C6H5Cl4Nb", "ligands": {"Ph": "phenyl"}, "about": "Each species is calculated as one molecule in vacuum, in its lowest form found. Molecules are chosen to fill series, and some have never been made.", "series": ["The ions of NbCl4X, in the gas"], "method": {"structure": "The lowest form found of the neutral, a singlet, from starts that the learned potential OrbMol-v2 proposed. It was relaxed in ωB97X-D3(BJ), in PySCF.", "cross_section": "The binary-encounter-Bethe (BEB) model of Kim and Rudd (Phys. Rev. A 50, 3954), a formula with no fitted constant, on the binding and kinetic energies of Hartree–Fock orbitals from PySCF 2.15.1. Those are in def2-TZVP. The level with the largest share (99%) of the orbital that ωB97X-D3(BJ)'s ion lacks is moved to ωB97M-V's vertical ionisation energy, as is any that lies above that, and the others keep Hartree–Fock's energies, which are often too deep. The rates depend strongly on those levels, so they're rougher than the peak. It's the total over all the ions that a collision gives, but leaves out excitation followed by autoionisation. Orbitals of like energies are listed together. Atoms beyond Ne have that basis uncontracted, and SBKJC core potentials, after Huo and Kim (Chem. Phys. Lett. 319, 576). Ionisation from those cores is left out.", "on_G₀W₀'s_levels": "The same sum, on ωB97X-D3(BJ)'s orbitals in that basis, with their binding energies from PySCF's G₀W₀ (density-fitted, by analytic continuation), and with no level moved. Each estimates a band of the photoelectron spectrum, without spin–orbit coupling, though beyond about 20 eV a real band often breaks up into satellites. Levels that DFT puts deeper than 40 eV only keep DFT's energies, and are marked so. A level's make-up is Löwdin's, in the free atoms' orbitals.", "dipole_and_polarisability": "ωB97M-V without its VV10 term, in PySCF, with all electrons in x2c-TZVPPall and diffuse functions. The polarisability is the electronic part alone, from the dipole in small static fields."}, "checks_against_measurements": ["On 1 measured peak cross section of a transition metal's compound, BEB on Hartree–Fock's levels is off by 0.30 Å² (2.0%), but that is too few to judge. BEB on G₀W₀'s levels is off by 9.7%.", "The rates, and the cross sections away from the peak, aren't checked.", "On 23 measured first photoelectron bands of transition metals' compounds (mostly closed shells), G₀W₀ is off by a mean of 0.25 eV (2.6%) and at most 0.7 eV, which passes the limit of 5% that was set beforehand. Their deeper levels aren't checked.", "On 16 measured polarisabilities (of hydrides, halides, three metallocenes and OsO4), ωB97M-V is off by a mean of 0.31 Å³ (3.6%), which passes the limit of 6% that was set beforehand, as do its trends. It had no case like this one, so this counts as unchecked."], "vertical_ionisation_energy_eV": {"ωB97M-V": 9.21, "PBE0-D3(BJ)": 9.1, "r²SCAN-D4": 8.99, "B2GP-PLYP-D3(BJ)": 9.23}, "Hartree–Fock_orbitals_[binding_eV,kinetic_eV,electrons]": [[9.6, 29.2, 2, "moved to the ionisation energy"], [9.8, 28.2, 2], [11.8, 34.2, 2], [12.2, 25.5, 4], [12.5, 24.0, 2], [13.1, 27.3, 4], [13.5, 23.0, 2], [14.1, 30.0, 4], [14.2, 25.4, 2], [14.8, 21.4, 2], [14.9, 25.3, 4], [15.5, 26.7, 4], [15.8, 34.0, 2], [16.6, 32.1, 2], [17.6, 39.2, 2], [17.7, 34.2, 2], [19.6, 26.2, 2], [22.9, 39.3, 4], [28.1, 42.4, 4], [29.3, 16.1, 4], [30.0, 15.9, 4], [31.9, 39.1, 2], [50.3, 45.6, 6], [79.9, 31.3, 2], [306.5, 435.9, 12]], "BEB_cross_section_Å²": {"10 eV": 0.165, "12 eV": 0.841, "15 eV": 3.29, "20 eV": 9.59, "30 eV": 18.4, "50 eV": 25.8, "70 eV": 27.4, "100 eV": 26.6, "200 eV": 21.0, "500 eV": 12.3, "1000 eV": 7.42}, "its_peak": {"eV": 74, "Å²": 27.4}, "BEB_rate_coefficient_for_Maxwellian_electrons_m³_per_s": {"kT = 2 eV": {"value": 5.8e-16, "with_the_methods'_highest_and_lowest_ionisation_energies": [5.7e-16, 6.1e-16]}, "kT = 3 eV": {"value": 4.9e-15, "with_the_methods'_highest_and_lowest_ionisation_energies": [4.9e-15, 5.1e-15]}, "kT = 5 eV": {"value": 3.4e-14, "with_the_methods'_highest_and_lowest_ionisation_energies": [3.4e-14, 3.4e-14]}, "kT = 10 eV": {"value": 1.8e-13, "with_the_methods'_highest_and_lowest_ionisation_energies": [1.8e-13, 1.9e-13]}}, "on_G₀W₀'s_levels": {"G₀W₀_levels_[binding_eV,kinetic_eV,electrons,make-up]": [[9.4, 31.1, 2, "83% C 2p"], [9.6, 30.3, 2, "96% C 2p"], [10.5, 36.7, 2, "44% Cl 3p, 37% C 2p"], [11.2, 25.9, 4, "98% Cl 3p"], [11.5, 24.4, 2, "99% Cl 3p"], [11.8, 28.4, 2, "71% Cl 3p, 21% C 2p"], [12.3, 25.9, 4, "78% Cl 3p"], [12.7, 35.8, 2, "59% C 2p, 25% H 1s"], [12.9, 24.3, 4, "73% Cl 3p"], [13.5, 22.7, 2, "71% Cl 3p, 25% Nb 4d"], [13.5, 24.1, 2, "61% C 2p, 23% Cl 3p"], [13.5, 28.8, 2, "73% Cl 3p"], [14.0, 29.6, 6, "51% Cl 3p, 20% C 2p"], [14.9, 32.9, 2, "71% C 2p, 25% H 1s"], [15.4, 39.2, 2, "92% C 2p"], [15.9, 35.2, 2, "41% C 2p, 36% H 1s"], [17.6, 26.6, 2, "61% C 2p, 26% H 1s"], [19.9, 39.9, 4, "52% C 2p, 30% C 2s"], [23.8, 43.3, 4, "59% C 2s, 28% C 2p"], [24.5, 16.2, 4, "90% Cl 3s"], [25.1, 16.0, 4, "88% Cl 3s"], [26.7, 39.6, 2, "71% C 2s"], [44.7, 45.3, 6, "97% Nb 4p", "DFT's"], [70.0, 31.3, 2, "97% Nb 4s", "DFT's"], [280.3, 435.4, 12, "99% C 1s", "DFT's"]], "BEB_cross_section_Å²": {"10 eV": 0.153, "12 eV": 1.2, "15 eV": 5.21, "20 eV": 12.8, "30 eV": 23.1, "50 eV": 30.9, "70 eV": 32.2, "100 eV": 31.0, "200 eV": 24.1, "500 eV": 13.9, "1000 eV": 8.37}, "its_peak": {"eV": 70, "Å²": 32.2}, "BEB_rate_coefficient_for_Maxwellian_electrons_m³_per_s": {"kT = 2 eV": 8.1e-16, "kT = 3 eV": 6.9e-15, "kT = 5 eV": 4.5e-14, "kT = 10 eV": 2.3e-13}, "agreement": "Its first level, at 9.37 eV, is 2% above ωB97M-V's vertical ionisation energy. Its peak is 18% above that on Hartree–Fock's levels, and its rate at kT = 3 eV is 40% above theirs."}, "in_ωB97M-V": {"dipole_moment_D": 2.38, "mean_polarisability_Å³": 26.6}, "atoms_in_ωB97X-D3(BJ)_Å": "Nb 0.000 0.000 0.000; C -0.793 0.757 -2.854; C -0.615 1.277 -4.138; C 0.628 1.788 -4.518; C 1.694 1.789 -3.615; C 1.516 1.292 -2.323; C 0.272 0.769 -1.943; H -1.764 0.335 -2.575; H -1.447 1.273 -4.846; H 0.768 2.188 -5.527; H 2.667 2.190 -3.913; H 2.349 1.322 -1.614; Cl -0.035 -2.052 -1.049; Cl 1.826 -0.546 1.222; Cl -2.108 -0.251 0.784; Cl 0.099 2.207 0.659", "run_times": ["ωB97X-D3(BJ) relaxations of a neutral species, with its vibrations, and its single points in four functionals and with spin–orbit coupling, and its ions at that structure, its Hartree–Fock orbitals and its dipole in small fields, in PySCF (16 atoms): 1,441 s on 16 vCPUs (AMD EPYC).", "ωB97X-D3(BJ) single points of a neutral and its cation, with the neutral's Hartree–Fock orbitals and G0W0 levels, in PySCF (16 atoms): 223 s on 16 vCPUs (AMD EPYC)."]}